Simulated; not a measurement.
{"material": "YSn₃ on InAs(110)", "family": "metallic compounds on III–V and II–VI semiconductors", "design": {"semiconductor": "InAs", "face": "(110)", "contact": "YSn3"}, "name": "YSn₃ on InAs(110)", "semiconductor": "InAs", "semiconductor_face": "(110)", "contact": "YSn3", "contact_structure": "relaxed from COD 4343790", "contact_space_group": "Pm-3m", "spin": "none, so any magnetic order is left out", "terminating_element": null, "segregated_element": null, "method": "Periodic cells of alternating semiconductor and contact, each with two interfaces and its own orientation of the contact, which takes the strain. The learned potential PET-MAD chose each cell's endings and arrangement. Our DFT code then relaxed all but the semiconductor's middle in r²SCAN (with that build's own PAW datasets, at 480 eV). That build's own runs of the bulk crystals set its energies and levels against tables of the crystals' lattices, energies of formation and HSE06 band edges. Those tables and the comparison with measurements were made beforehand, with older builds of our DFT code. The potential searched the cell twice, on slabs with 6 and with 12 Å of the contact, and the first structure was kept unless the second was over 0.02 J/m² lower by that potential. A barrier joins r²SCAN's Fermi level to the bulk's HSE06 band edges through the electrostatic potential in that middle, with spin–orbit coupling in the valence edge. It and the interface energy are means of the cell's two interfaces. The interface energy is against the bulk semiconductor and the strained contact, whose strain energy is the learned potential's, at the chemical potentials given, which are in the middle of any range that is left free, and against the pure element for any added atoms. That with no reservoir has each cell at the potentials that favour it least, of those that the two crystals allow. A relaxation has settled once its forces are under 0.12 eV/Å and the next step promises under 0.03 eV, or once they are under 0.35 eV/Å and two steps have gained under 0.03 eV.", "check_against_measurements": {"summary": "This method failed its comparison with measurements on such contacts. Against 47 published barriers of cleanly laid contacts on III–V crystals, nearly all pure metals and two on an antimony-covered face, it was 0.30 eV off (root mean square), and 0.19 eV too low on average. The difference between two contacts on one crystal was 0.22 eV off, which is worse than the 0.17 eV of predicting none, though the difference between two semiconductors under one metal did beat that. These compounds, the ordered alloys and interface energies are unchecked. So these values are this method's, and aren't known to be a real contact's.", "properties": {}}, "notes": ["arsenic's chemical potential is against its layers as r²SCAN relaxed them, which lie much further apart than in grey arsenic", "every interface is clean and at 0 K; the search lets the outer 3 to 4 Å of each crystal mix, which for a reactive metal can take up most or all of the contact, as that may be only 11 Å thick", "the search is short and can miss the lowest arrangement, and the barriers have no image lowering or band bending", "the k-mesh is shifted to leave out the zone's centre, so states at a band's very edge aren't sampled; a negative barrier means that the Fermi level lies in the band, and its size is rough", "VASP supplied the band edges' small steps from the k-mesh to the true extrema, and the spin–orbit shift"], "caution": "Some of these results are doubtful; see the notes after them.", "electron_barrier_eV": -0.54, "hole_barrier_eV": 0.79, "hse06_band_gap_eV": 0.25, "interface_energy_J_per_m2": -0.05, "interface_energy_with_no_reservoir_J_per_m2": 0.51, "values_are": "means over the cells", "cells_without_a_result": 0, "barrier_standard_error_eV": 0.14, "barrier_standard_error_is": "from the 0.14 eV by which such a contact's cells usually scatter", "chemical_potentials_against_the_elements_eV": {"In": -0.39, "As": -0.39, "Y": -1.0, "Sn": -0.33}, "cells": [{"contact_face": "(110)", "contact_strains_percent": [6.2, 6.2], "area_angstrom2": 105.5, "formula": "As52In52Sn35Y19", "electron_barrier_eV": -0.54, "hole_barrier_eV": 0.79, "interface_energy_J_per_m2": -0.05, "k_mesh": [4, 2, 1], "largest_force_eV_per_angstrom": 0.061, "relaxation_settled": true, "thickest_mixed_layer_angstrom": 0.7, "contact_atoms": 54, "contact_atoms_over_3.6_angstrom_from_the_semiconductors": 34, "structure_from_the_learned_potential": {"lattice_angstrom": [[8.638, 0.0, 0.0], [0.0, 12.216, 0.0], [-3.291, 4.95, 42.265]], "species": ["Sn", "Y", "Y", "Y", "Sn", "Sn", "Sn", "Sn", "Sn", "Sn", "Sn", "Y", "Y", "Y", "Sn", "Y", "Sn", "As", "Y", "In", "As", "As", "As", "In", "In", "In", "In", "As", "As", "In", "In", "As", "As", "In", "As", "As", "In", "In", "As", "As", "In", "In", "In", "As", "In", "As", "In", "As", "In", "As", "In", "As", "In", "As", "In", "As", "In", "As", "In", "As", "In", "As", "In", "As", "In", "As", "In", "As", "In", "As", "In", "As", "In", "As", "In", "As", "In", "As", "In", "As", "In", "As", "In", "As", "In", "As", "In", "As", "In", "As", "In", "In", "In", "In", "As", "As", "As", "As", "In", "In", "As", "As", "As", "In", "As", "In", "In", "In", "In", "As", "As", "As", "As", "In", "In", "In", "As", "As", "As", "In", "In", "Y", "As", "Y", "Sn", "Y", "Y", "Y", "Sn", "Sn", "Sn", "Sn", "Sn", "Sn", "Y", "Sn", "Y", "Sn", "Sn", "Y", "Sn", "Sn", "Sn", "Sn", "Sn", "Sn", "Sn", "Sn", "Sn", "Y", "Y", "Y", "Sn", "Sn", "Sn", "Sn", "Sn", "Sn"], "cartesian_positions_angstrom": [[2.001, 5.978, -17.624], [7.696, 4.109, -17.212], [2.901, 0.167, -16.825], [5.457, 8.63, -16.553], [8.485, 10.434, -16.444], [5.717, 1.676, -16.529], [2.043, 3.266, -16.112], [2.612, 9.384, -15.323], [7.999, 6.947, -15.699], [5.006, 5.531, -15.764], [6.193, 11.259, -14.643], [8.465, 1.478, -14.618], [2.249, 6.22, -14.452], [4.456, 2.939, -13.977], [2.255, 11.898, -13.668], [-0.047, 9.147, -13.538], [7.678, 4.491, -13.996], [1.658, 3.54, -13.361], [4.217, 9.575, -12.571], [4.592, 5.842, -12.182], [6.365, 1.797, -12.044], [6.478, 7.873, -11.95], [2.035, 7.699, -11.937], [7.976, 11.86, -12.089], [8.489, 6.016, -11.696], [3.813, 0.727, -11.425], [2.492, 2.914, -9.944], [4.246, 10.718, -9.836], [4.464, 4.683, -9.762], [6.58, 3.094, -9.716], [2.026, 9.184, -9.664], [0.223, 4.431, -9.667], [8.532, 10.771, -9.724], [6.454, 9.147, -9.605], [2.162, 1.587, -7.616], [6.457, 1.529, -7.592], [4.332, 6.099, -7.546], [4.278, 12.244, -7.517], [2.173, 7.635, -7.559], [6.511, 7.582, -7.526], [0.059, 6.057, -7.557], [0.006, 0.072, -7.503], [2.16, 3.054, -5.399], [0.0, 10.689, -5.399], [2.16, 9.162, -5.399], [0.0, 4.581, -5.399], [6.478, 3.054, -5.399], [4.319, 10.689, -5.399], [6.478, 9.162, -5.399], [4.319, 4.581, -5.399], [4.319, 6.108, -3.239], [2.16, 1.527, -3.239], [4.319, 12.216, -3.239], [2.16, 7.635, -3.239], [0.0, 6.108, -3.239], [6.478, 1.527, -3.239], [0.0, 12.216, -3.239], [6.478, 7.635, -3.239], [6.478, 9.162, -1.08], [4.319, 4.581, -1.08], [6.478, 3.054, -1.08], [4.319, 10.689, -1.08], [2.16, 9.162, -1.08], [0.0, 4.581, -1.08], [2.16, 3.054, -1.08], [0.0, 10.689, -1.08], [0.0, 0.0, 1.08], [6.478, 7.635, 1.08], [0.0, 6.108, 1.08], [6.478, 1.527, 1.08], [4.319, 0.0, 1.08], [2.16, 7.635, 1.08], [4.319, 6.108, 1.08], [2.16, 1.527, 1.08], [2.16, 3.054, 3.239], [0.0, 10.689, 3.239], [2.16, 9.162, 3.239], [0.0, 4.581, 3.239], [6.478, 3.054, 3.239], [4.319, 10.689, 3.239], [6.478, 9.162, 3.239], [4.319, 4.581, 3.239], [4.319, 6.108, 5.399], [2.16, 1.527, 5.399], [4.319, 0.0, 5.399], [2.16, 7.635, 5.399], [0.0, 6.108, 5.399], [6.478, 1.527, 5.399], [0.0, 0.0, 5.399], [6.478, 7.635, 5.399], [2.159, 3.059, 7.544], [6.46, 3.038, 7.558], [2.139, 9.186, 7.511], [6.499, 9.185, 7.517], [8.624, 4.557, 7.554], [4.317, 10.681, 7.58], [0.004, 10.724, 7.599], [4.316, 4.589, 7.574], [4.274, 12.248, 9.698], [0.053, 0.017, 9.776], [6.482, 1.477, 9.723], [6.505, 7.642, 9.673], [2.127, 7.635, 9.663], [0.003, 6.056, 9.71], [2.164, 1.603, 9.757], [4.317, 6.164, 9.691], [6.591, 9.335, 11.664], [2.033, 9.255, 11.705], [6.421, 3.027, 11.826], [0.054, 4.424, 11.875], [8.645, 10.914, 12.118], [4.265, 10.757, 12.0], [4.35, 4.656, 11.864], [2.306, 2.922, 12.098], [3.435, 0.704, 13.633], [8.537, 6.074, 13.931], [6.02, 1.759, 14.162], [6.618, 8.006, 13.957], [2.241, 7.626, 13.914], [4.812, 5.964, 14.109], [7.628, 11.931, 14.81], [4.28, 9.53, 14.657], [2.041, 3.159, 15.269], [7.883, 3.388, 15.639], [2.363, 11.66, 16.235], [0.232, 9.164, 15.504], [2.318, 5.879, 16.246], [4.37, 1.989, 16.635], [5.296, 5.136, 16.968], [7.925, 6.461, 17.051], [5.47, 10.99, 17.222], [7.547, 1.021, 17.779], [2.689, 8.817, 17.545], [1.6, 3.12, 17.979], [5.659, 8.088, 18.735], [8.359, 10.1, 18.443], [1.76, 12.5, 19.392], [2.381, 5.896, 19.311], [4.596, 2.074, 19.726], [7.402, 3.934, 19.326], [2.022, 3.339, 21.107], [4.979, 11.261, 20.307], [8.398, 7.038, 20.214], [7.332, 0.991, 20.874], [2.511, 9.413, 20.387], [5.094, 5.592, 20.71], [8.075, 4.496, 22.35], [1.576, 12.781, 22.582], [5.313, 8.43, 21.987], [5.127, 3.014, 22.688], [8.017, 10.072, 21.556], [2.607, 6.764, 22.404], [7.791, 1.724, 23.995], [1.8, 9.871, 23.597], [5.245, 5.909, 24.262], [4.41, 11.968, 23.457], [8.131, 7.443, 23.262], [2.352, 3.995, 24.114]]}, "structure_relaxed_in_r2scan": {"lattice_angstrom": [[8.638, 0.0, 0.0], [0.0, 12.216, 0.0], [-3.401, 4.93, 42.341]], "species": ["Sn", "Y", "Y", "Y", "Sn", "Sn", "Sn", "Sn", "Sn", "Sn", "Sn", "Y", "Y", "Y", "Sn", "Y", "Sn", "As", "Y", "In", "As", "As", "As", "In", "In", "In", "In", "As", "As", "In", "In", "As", "As", "In", "As", "As", "In", "In", "As", "As", "In", "In", "In", "As", "In", "As", "In", "As", "In", "As", "In", "As", "In", "As", "In", "As", "In", "As", "In", "As", "In", "As", "In", "As", "In", "As", "In", "As", "In", "As", "In", "As", "In", "As", "In", "As", "In", "As", "In", "As", "In", "As", "In", "As", "In", "As", "In", "As", "In", "As", "In", "In", "In", "In", "As", "As", "As", "As", "In", "In", "As", "As", "As", "In", "As", "In", "In", "In", "In", "As", "As", "As", "As", "In", "In", "In", "As", "As", "As", "In", "In", "Y", "As", "Y", "Sn", "Y", "Y", "Y", "Sn", "Sn", "Sn", "Sn", "Sn", "Sn", "Y", "Sn", "Y", "Sn", "Sn", "Y", "Sn", "Sn", "Sn", "Sn", "Sn", "Sn", "Sn", "Sn", "Sn", "Y", "Y", "Y", "Sn", "Sn", "Sn", "Sn", "Sn", "Sn"], "cartesian_positions_angstrom": [[2.169, 5.897, -17.646], [7.786, 4.182, -17.271], [2.954, 0.143, -16.932], [5.427, 8.611, -16.667], [8.471, 10.542, -16.431], [5.632, 1.933, -16.73], [2.03, 3.212, -16.067], [2.648, 9.398, -15.338], [8.041, 7.059, -15.708], [5.06, 5.57, -15.736], [6.044, 11.356, -14.749], [8.422, 1.473, -14.623], [2.274, 6.19, -14.442], [4.531, 2.951, -14.015], [2.253, 11.908, -13.758], [0.041, 9.223, -13.477], [7.802, 4.494, -14.07], [1.74, 3.442, -13.266], [4.265, 9.593, -12.59], [4.586, 5.833, -12.165], [6.286, 1.8, -12.016], [6.49, 7.885, -11.947], [2.091, 7.696, -11.923], [7.784, 11.828, -12.073], [8.487, 6.01, -11.757], [3.753, 0.697, -11.447], [2.442, 2.882, -10.005], [4.252, 10.716, -9.818], [4.407, 4.675, -9.741], [6.54, 3.118, -9.721], [2.035, 9.188, -9.678], [0.193, 4.446, -9.679], [8.541, 10.767, -9.71], [6.459, 9.144, -9.615], [2.143, 1.6, -7.609], [6.448, 1.532, -7.585], [4.313, 6.099, -7.558], [4.258, 12.248, -7.534], [2.16, 7.639, -7.553], [6.494, 7.582, -7.516], [0.042, 6.059, -7.58], [0.003, 0.063, -7.519], [2.16, 3.054, -5.399], [0.0, 10.689, -5.399], [2.16, 9.162, -5.399], [0.0, 4.581, -5.399], [6.478, 3.054, -5.399], [4.319, 10.689, -5.399], [6.478, 9.162, -5.399], [4.319, 4.581, -5.399], [4.319, 6.108, -3.239], [2.16, 1.527, -3.239], [4.319, 12.216, -3.239], [2.16, 7.635, -3.239], [0.0, 6.108, -3.239], [6.478, 1.527, -3.239], [0.0, 12.216, -3.239], [6.478, 7.635, -3.239], [6.478, 9.162, -1.08], [4.319, 4.581, -1.08], [6.478, 3.054, -1.08], [4.319, 10.689, -1.08], [2.16, 9.162, -1.08], [0.0, 4.581, -1.08], [2.16, 3.054, -1.08], [0.0, 10.689, -1.08], [0.0, 0.0, 1.08], [6.478, 7.635, 1.08], [0.0, 6.108, 1.08], [6.478, 1.527, 1.08], [4.319, 0.0, 1.08], [2.16, 7.635, 1.08], [4.319, 6.108, 1.08], [2.16, 1.527, 1.08], [2.16, 3.054, 3.239], [0.0, 10.689, 3.239], [2.16, 9.162, 3.239], [0.0, 4.581, 3.239], [6.478, 3.054, 3.239], [4.319, 10.689, 3.239], [6.478, 9.162, 3.239], [4.319, 4.581, 3.239], [4.319, 6.108, 5.399], [2.16, 1.527, 5.399], [4.319, 0.0, 5.399], [2.16, 7.635, 5.399], [0.0, 6.108, 5.399], [6.478, 1.527, 5.399], [0.0, 0.0, 5.399], [6.478, 7.635, 5.399], [2.167, 3.057, 7.557], [6.462, 3.038, 7.577], [2.144, 9.177, 7.533], [6.504, 9.177, 7.534], [8.629, 4.562, 7.549], [4.321, 10.678, 7.571], [0.008, 10.722, 7.582], [4.32, 4.596, 7.569], [4.262, 12.237, 9.712], [0.06, 0.025, 9.768], [6.476, 1.471, 9.722], [6.509, 7.633, 9.672], [2.136, 7.634, 9.68], [0.013, 6.05, 9.734], [2.168, 1.612, 9.756], [4.324, 6.152, 9.72], [6.569, 9.328, 11.679], [2.048, 9.253, 11.747], [6.454, 3.017, 11.857], [0.08, 4.423, 11.86], [8.64, 10.908, 12.059], [4.268, 10.76, 12.0], [4.361, 4.62, 11.865], [2.306, 2.896, 12.153], [3.448, 0.691, 13.679], [8.546, 6.017, 13.991], [6.104, 1.726, 14.184], [6.641, 7.977, 13.935], [2.233, 7.602, 13.887], [4.868, 5.94, 14.086], [7.741, 11.898, 14.723], [4.284, 9.451, 14.666], [2.128, 3.196, 15.359], [7.95, 3.364, 15.688], [2.345, 11.667, 16.194], [0.218, 9.133, 15.552], [2.388, 5.914, 16.248], [4.429, 1.956, 16.657], [5.379, 5.143, 16.866], [8.017, 6.392, 17.134], [5.507, 10.984, 17.101], [7.515, 0.988, 17.842], [2.693, 8.829, 17.537], [1.573, 3.203, 18.093], [5.663, 8.034, 18.646], [8.331, 10.132, 18.476], [1.751, 12.468, 19.367], [2.414, 5.961, 19.322], [4.487, 2.061, 19.773], [7.158, 3.853, 19.307], [2.049, 3.372, 21.193], [5.013, 11.217, 20.084], [8.348, 6.958, 20.237], [7.254, 0.954, 20.919], [2.549, 9.481, 20.385], [5.049, 5.701, 20.751], [8.088, 4.535, 22.286], [1.546, 12.74, 22.541], [5.219, 8.528, 21.943], [5.121, 3.109, 22.735], [8.048, 10.007, 21.579], [2.5, 6.88, 22.4], [7.699, 1.689, 24.014], [1.762, 9.91, 23.683], [5.162, 5.96, 24.338], [4.48, 12.114, 23.589], [8.064, 7.47, 23.353], [2.37, 4.064, 24.219]]}}], "notes_on_the_results": {"notes": ["at electron barriers under 0.11 eV the Fermi level is inside r²SCAN's own conduction band, whose electrons may hold the barrier up", "a negative interface energy may mean that the two crystals gain by reacting, or may come from where a free chemical potential was put in its range. The barrier is that of the arrangements found, and another search could give a different one", "the search could add or remove atoms at the chemical potentials given, as if from a reservoir, and the interface energy includes what that gained; had the two crystals been their only source, with pure elements left over, the same cells would give 0.51 J/m², or less if those elements reacted in turn", "in cell 1 the thin contact has sheared, changed its structure or lost its order, as most atoms in its middle have left its crystal's sites, and the interface energy includes what that gained"]}, "run_times": ["structure search with the learned potential PET-MAD (143 atoms): 800 s on 16 vCPUs (AMD EPYC).", "structure search with the learned potential PET-MAD (158 atoms): 1,220 s on 16 vCPUs (AMD EPYC).", "r²SCAN relaxation of a contact's cell in our DFT code (158 atoms): 278 s on 32 vCPUs (Intel Xeon).", "r²SCAN single point of a contact's cell in our DFT code (158 atoms): 77 s on 32 vCPUs (AMD EPYC).", "r²SCAN single point of the bulk semiconductor in our DFT code (2 atoms): 4 s on 16 vCPUs (AMD EPYC).", "r²SCAN single points of the bulk references in our DFT code, 5 runs (1 to 4 atoms): 3 to 9 s each on 8 vCPUs (AMD EPYC, Intel Xeon).", "r²SCAN single points of the bulk references in our DFT code (2 atoms): 5 s on 16 vCPUs (AMD EPYC)."]}